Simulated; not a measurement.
{"subject": "Diffusion of one Zn adatom at a close-packed step of W(110)", "series": ["Adatoms at a close-packed step of W(110), in which the adatom changes", "Zn adatoms at a close-packed step of metals' bcc (110) faces, in which the substrate's metal changes"], "substrate": "The cell has W₈₀ and one adatom, in 10.95 × 11.83 Å at 90°, and is 24.8 Å high. It was cut from the bcc crystal (a = 3.162 Å in r²SCAN+rVV10), with close-packed rows along x, and its lowest 40 atoms are held. The slab is the vicinal (5 4 1) face, whose straight steps have no kinks and lie only four or five rows apart. The clean slab was relaxed in each semilocal method, also from one random shake, which found nothing lower by over 0.02 eV. No other reconstruction was tried, whatever the real face does.", "method": {"r²SCAN+rVV10": "Plane-wave PAW in the DFT code, with a cutoff of 450 eV (the middle of a smooth one), 3 × 3 k-points centred on Γ, Gaussian smearing of 0.15 eV extrapolated to zero, and a dipole correction. Sites and saddles were run without spin, unless a test of each found a lower magnetic state. Each site and saddle is converged to 0.03 eV/Å on DFT's own forces, and each saddle's DFT curvature along its path is negative or nearly zero, unless a doubt says otherwise. Forces had an SCF tolerance of 1e-6 eV an atom, which is looser than the default. Each energy had the default, and the program's search for lower electronic states. In a magnetic slab that search keeps the order of the slab's moments.", "PBEsol": "Converged in the same way at its own lattice constant (-0.2%), with a cutoff of 420 eV. Its points began at r²SCAN+rVV10's, and it had no search of its own for other sites or paths.", "RPBE": "Converged in the same way at its own lattice constant (+1.1%), with a cutoff of 420 eV. Its points began at r²SCAN+rVV10's, and it had no search of its own for other sites or paths.", "search": "The learned potential PET-MAD-S v1.6.0, corrected to this case's 28 r²SCAN+rVV10 points, proposed the structures. From 26 unlike places it found 4 sites and traced 5 paths between sites, and 2 exchanges with one surface atom, of which DFT followed the lowest if it came within about 0.6 eV of the hops. Every energy here is DFT's, but which sites a saddle joins, and the stability of each point in other directions, rest on that corrected potential. An exchange that DFT didn't follow can still end far below the adatom's lowest site.", "left_out": "The energies have no zero-point or thermal part, and no spin–orbit coupling. The cell is neutral, and the surface has no defects but those named."}, "known_errors": ["Against 5 measured barriers along steps, r²SCAN+rVV10's median error is 35% (0.27 eV), and against 10 measured Ehrlich–Schwoebel barriers it is 0.15 eV (120% of their mean size), with 0.68 eV the worst. PBEsol's are 39% and 136%, and RPBE's 30% and 98%. Always guessing the median measured value would err by 18% and 0.05 eV (44%), so both miss our marks. It was noticed afterwards that one measured descent probably counts from a trap at the step's brink. Counted so, r²SCAN+rVV10's median error falls to 0.10 eV (85%), which still misses. Real steps have kinks, at which descent can be easier. On flat faces, mostly of metals, r²SCAN+rVV10's barriers have a median error of 26% against 87 measurements, which misses our mark of 20%.", "Against 26 measured adsorption energies of metal atoms, nearly all on metals, r²SCAN+rVV10's median error is 26% (0.53 eV; always guessing the measured median gives 15%), and it binds too strongly in 21. That misses our mark of 10%.", "A harder search from other starts, begun on another potential, was made for 7 random cases of this sort (1 slower one had not ended, and may do worse). It changed none of 27 barriers by over 0.03 eV, and 1 more had a value in only one of the searches. Rearranged structures are only met by chance, and it met one over 0.1 eV below the usual search's lowest in none of those cases.", "In 4 random cases at steps, one more layer with a finer k-mesh and more vacuum changed barriers by a mean of 0.02 eV (4% of their mean size) and at most 0.05 eV, and adsorption energies by a mean of 0.01 eV (1% or less of their mean size) and at most 0.01 eV. It changed one case's Ehrlich–Schwoebel barriers by more, from +0.09 to -0.06 eV by a hop, and from -0.07 to -0.16 by exchange. Wider terraces weren't tried. "], "meanings": "An adsorption energy is from the clean slab and the free atom, and is negative where the atom binds. The terrace's hop runs along the step, between the first and second rows behind the edge's own. A barrier for descending counts from the lowest site at the brink, or from the terrace's if the brink has none. An Ehrlich–Schwoebel barrier is the descent's saddle less that of the terrace's hop. In an exchange the adatom takes the place of an atom of the edge, and pushes it out to the step's foot. Exchange on the terrace and along the foot isn't covered, though on some (100) faces it is the terrace's easier move.", "doubts": ["Some of these results are doubtful; see the notes after them."], "energies_eV": {"barrier for hopping on the terrace": {"r²SCAN+rVV10": 0.326, "PBEsol": 0.303, "RPBE": 0.222}, "barrier for hopping along the step's foot": {"r²SCAN+rVV10": 0.381, "PBEsol": 0.352, "RPBE": 0.283}, "barrier for descending by a hop": {"r²SCAN+rVV10": 0.463, "PBEsol": 0.444, "RPBE": 0.295}, "Ehrlich–Schwoebel barrier, by a hop": {"r²SCAN+rVV10": 0.194, "PBEsol": 0.203, "RPBE": 0.094}, "energy at the step's foot, from the terrace": {"r²SCAN+rVV10": -0.589, "PBEsol": -0.575, "RPBE": -0.439}, "adsorption energy at the step's foot": {"r²SCAN+rVV10": -2.531, "PBEsol": -2.419, "RPBE": -1.567}}, "agreement_between_methods": ["The barrier for hopping along the step's foot spans 0.098 eV among these 3 methods, or 29% of their mean size.", "The adsorption energy at the step's foot spans 0.964 eV among these 3 methods, or 44% of their mean size.", "They agree on the sign of each energy that more than one of them gives."], "rates_per_second": {"about": "At 25, 100, 250 and 400 °C, for crossing one copy of that saddle from the site that its barrier counts from, by transition-state theory with no tunnelling or recrossing. Every method takes r²SCAN+rVV10's prefactors, which treat the adatom alone, on a held slab, as a quantum harmonic oscillator. The prefactors haven't been checked against measurements, and an error of 0.1 eV in a barrier changes a rate 49-fold at 25 °C and 5.6-fold at 400 °C.", "hopping on the terrace": {"prefactor": "2.1e12, 2.0e12, 2.0e12, 2.0e12 (from vibrations of 1.4, 3.6 and 5.3 THz at the site, and 2.5 and 5.1 THz across the saddle)", "r²SCAN+rVV10": "6.3e6, 8.1e7, 1.5e9, 7.4e9", "PBEsol": "1.6e7, 1.7e8, 2.5e9, 1.1e10", "RPBE": "3.6e8, 2.1e9, 1.5e10, 4.4e10", "fastest_over_slowest": "57, 25, 10, 6"}, "hopping along the step's foot": {"prefactor": "2.8e12, 2.8e12, 2.8e12, 2.8e12 (from vibrations of 2.5, 3.7 and 5.1 THz at the site, and 3.5 and 5.0 THz across the saddle)", "r²SCAN+rVV10": "1.0e6, 2.0e7, 5.9e8, 3.9e9", "PBEsol": "3.1e6, 4.9e7, 1.1e9, 6.4e9", "RPBE": "4.6e7, 4.2e8, 5.2e9, 2.1e10", "fastest_over_slowest": "45, 21, 8.8, 5.4"}, "descending by a hop": {"prefactor": "2.4e12, 2.4e12, 2.4e12, 2.4e12 (from vibrations of 1.3, 3.1 and 5.0 THz at the site, and 1.9 and 4.4 THz across the saddle)", "r²SCAN+rVV10": "3.6e4, 1.3e6, 8.3e7, 8.2e8", "PBEsol": "7.6e4, 2.4e6, 1.3e8, 1.1e9", "RPBE": "2.5e7, 2.5e8, 3.4e9, 1.5e10", "fastest_over_slowest": "6.9e2, 1.9e2, 42, 18"}}, "sites_and_saddles_in_r²SCAN+rVV10": {"terrace site": {"nearest_neighbours_A": "1 W at 2.56, 1 W at 2.57, 1 W at 2.92, 1 W at 2.96", "distance_beyond_the_edge's_row_A": -3.74, "height_over_the_edge's_row_A": 2.05, "most_displaced_atom_of_the_slab": "W, by 0.07 Å", "adatom's_Bader_charge_e": -0.05, "adatom's_Hirshfeld_moment_muB": 0.0, "change_in_the_work_function_eV": -0.22, "atoms_around_the_adatom_A": "Zn 0.00 0.00 0.00; W -0.95 -1.64 -1.72; W 0.91 0.96 -2.20; W 1.82 -1.56 -1.66; W -1.86 0.92 -2.12; W -0.04 -0.77 -4.06"}, "saddle on the terrace": {"energy_over_the_terrace_site_eV": 0.326, "nearest_neighbours_A": "1 W at 2.58, 1 W at 2.59", "distance_beyond_the_edge's_row_A": -3.75, "height_over_the_edge's_row_A": 2.26, "most_displaced_atom_of_the_slab": "W, by 0.06 Å", "adatom's_Bader_charge_e": 0.02, "adatom's_Hirshfeld_moment_muB": 0.0, "change_in_the_work_function_eV": -0.32, "adatom's_rough_share_of_the_motion_along_the_path": 0.99, "atoms_around_the_adatom_A": "Zn 0.00 0.00 0.00; W 0.51 -1.67 -1.89; W -0.50 0.90 -2.38; W -2.25 -1.61 -1.90; W 2.26 0.85 -2.36; W -3.21 0.88 -2.37; W 3.22 -1.64 -1.90"}, "site at the brink": {"energy_over_the_terrace_site_eV": 0.058, "nearest_neighbours_A": "1 W at 2.59, 1 W at 2.61, 1 W at 2.86, 1 W at 3.11", "distance_beyond_the_edge's_row_A": -1.27, "height_over_the_edge's_row_A": 2.08, "most_displaced_atom_of_the_slab": "W, by 0.05 Å", "adatom's_Bader_charge_e": -0.05, "adatom's_Hirshfeld_moment_muB": 0.0, "change_in_the_work_function_eV": -0.16, "atoms_around_the_adatom_A": "Zn 0.00 0.00 0.00; W -0.77 -1.68 -1.81; W 1.08 0.86 -2.21; W -1.68 0.84 -2.16; W 1.98 -1.61 -1.77; W 0.08 -0.89 -4.07"}, "saddle of the descent by a hop": {"energy_over_the_terrace_site_eV": 0.52, "nearest_neighbours_A": "1 W at 2.63, 1 W at 2.72", "distance_beyond_the_edge's_row_A": 1.1, "height_over_the_edge's_row_A": 2.02, "most_displaced_atom_of_the_slab": "W, by 0.04 Å", "adatom's_Bader_charge_e": 0.01, "adatom's_Hirshfeld_moment_muB": 0.0, "cell's_moment_muB": 0.07, "change_in_the_work_function_eV": -0.25, "adatom's_rough_share_of_the_motion_along_the_path": 1.0, "atoms_around_the_adatom_A": "Zn 0.00 0.00 0.00; W -1.29 0.70 -2.18; W 1.48 0.69 -2.17; W 0.44 -1.12 -3.92; W 0.50 3.18 -2.60; W -4.04 0.70 -2.17; W -2.30 -1.11 -3.91; W -2.24 3.18 -2.59"}, "site at the step's foot": {"energy_over_the_terrace_site_eV": -0.589, "nearest_neighbours_A": "1 W at 2.57, 1 W at 2.69, 1 W at 2.73, 1 W at 2.91", "distance_beyond_the_edge's_row_A": 2.58, "height_over_the_edge's_row_A": -0.04, "most_displaced_atom_of_the_slab": "W, by 0.10 Å", "adatom's_Bader_charge_e": -0.07, "adatom's_Hirshfeld_moment_muB": 0.0, "change_in_the_work_function_eV": -0.03, "atoms_around_the_adatom_A": "Zn 0.00 0.00 0.00; W 0.97 0.76 -2.25; W -0.89 -1.81 -1.77; W -0.84 2.56 -0.42; W -1.82 0.73 -2.15; W 1.85 -1.78 -1.77; W 1.90 2.48 -0.44"}, "saddle along the step's foot": {"energy_over_the_terrace_site_eV": -0.208, "nearest_neighbours_A": "1 W at 2.60, 2 W at 2.70", "distance_beyond_the_edge's_row_A": 2.65, "height_over_the_edge's_row_A": 0.15, "most_displaced_atom_of_the_slab": "W, by 0.05 Å", "adatom's_Bader_charge_e": 0.01, "adatom's_Hirshfeld_moment_muB": 0.0, "change_in_the_work_function_eV": -0.06, "adatom's_rough_share_of_the_motion_along_the_path": 0.98, "atoms_around_the_adatom_A": "Zn 0.00 0.00 0.00; W -0.55 0.78 -2.42; W 0.40 -1.78 -1.99; W 0.47 2.58 -0.63; W 2.21 0.77 -2.38; W -2.27 2.55 -0.63; W -2.33 -1.75 -1.98; W -3.27 0.77 -2.37; W 3.14 -1.76 -2.00; W 3.18 2.57 -0.64"}}, "clean_surface": {"work_function_eV": {"r²SCAN+rVV10": 4.75, "PBEsol": 4.71, "RPBE": 4.47}, "largest_Hirshfeld_moment_of_an_atom_muB": {"r²SCAN+rVV10": 0.26, "PBEsol": 0.0, "RPBE": 0.0}}, "free_atom": {"moment_muB": {"r²SCAN+rVV10": 0.0, "PBEsol": 0.0, "RPBE": 0.0}}, "notes_on_the_results": {"doubts": ["The clean slab is magnetic in r²SCAN+rVV10 (up to 0.26 μB on an atom), but not in PBEsol and RPBE. That magnetism may be an error of the functional, which its values then carry."]}, "run_times": ["r²SCAN+rVV10 relaxation of a bulk metal in the DFT code (1 atoms): 9 s on 8 vCPUs (AMD EPYC).", "r²SCAN+rVV10 relaxation of a clean slab (80 atoms): 2,432 s on 16 vCPUs (AMD EPYC).", "search for sites and paths on the learned potential PET-MAD-S v1.6.0 (81 atoms): 332 s on 8 vCPUs (AMD EPYC).", "r²SCAN+rVV10 single points that steer the search in the DFT code, 4 runs (81 atoms): 18 to 20 s each on one H100.", "search for sites and paths on the learned potential PET-MAD-S v1.6.0, corrected to the DFT points so far, 3 runs (81 atoms): 95 to 511 s each on 8 vCPUs (AMD EPYC, Intel Xeon).", "r²SCAN+rVV10 points that settle a minimum, and its search for lower states, in the DFT code, 3 runs (81 atoms): 104 to 137 s each on one H100.", "r²SCAN+rVV10 points that settle a saddle, and its search for lower states, in the DFT code, 3 runs (81 atoms): 102 to 151 s each on one H100.", "r²SCAN+rVV10 single point of a clean slab, with the search for lower states, in the DFT code (80 atoms): 2,978 s on 16 vCPUs (AMD EPYC).", "r²SCAN+rVV10 states of a free atom in the DFT code (1 atoms): 23 s on 8 vCPUs (AMD EPYC).", "r²SCAN+rVV10 single points for the adatom's vibrations in the DFT code, 6 runs (81 atoms): 44 to 50 s each on one H100.", "PBEsol relaxation of a bulk metal in the DFT code (1 atoms): 8 s on 8 vCPUs (AMD EPYC).", "PBEsol relaxation of a clean slab, 2 runs (80 atoms): 50 to 360 s each on 16 vCPUs (AMD EPYC).", "PBEsol single point of a clean slab, with the search for lower states, in the DFT code (80 atoms): 309 s on 16 vCPUs (AMD EPYC).", "PBEsol states of a free atom in the DFT code (1 atoms): 11 s on 8 vCPUs (AMD EPYC).", "PBEsol points that settle a minimum, and its search for lower states, in the DFT code, 3 runs (81 atoms): 32 to 33 s each on one H100.", "PBEsol points that settle a saddle, and its search for lower states, in the DFT code, 3 runs (81 atoms): 35 to 40 s each on one H100.", "RPBE relaxation of a bulk metal in the DFT code (1 atoms): 7 s on 8 vCPUs (AMD EPYC).", "RPBE relaxation of a clean slab, 2 runs (80 atoms): 54 to 325 s each on 16 vCPUs (AMD EPYC).", "RPBE single point of a clean slab, with the search for lower states, in the DFT code (80 atoms): 349 s on 16 vCPUs (AMD EPYC).", "RPBE states of a free atom in the DFT code (1 atoms): 7 s on 8 vCPUs (AMD EPYC).", "RPBE points that settle a minimum, and its search for lower states, in the DFT code, 3 runs (81 atoms): 38 to 44 s each on one H100.", "RPBE points that settle a saddle, and its search for lower states, in the DFT code, 3 runs (81 atoms): 38 to 44 s each on one H100."]}